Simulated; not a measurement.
{"formula": "Ca3Fe2Ga2O10", "space_group": "Pc", "property": "band gap", "method": {"name": "HSE06, without phonons or spin–orbit coupling", "program": "dft", "known_error": "In our tests on 44 magnetic insulators of 3d metals, HSE06 missed the measured gap, mostly an edge of absorption, by 0.7 eV on average, and was usually too wide."}, "notes": ["The least direct gap is taken within one spin.", "HSE06's band edges were sought on its k-mesh, at points where the ground state's bands lie at or near their edges, and where its own levels pointed to a narrower gap. So a place that symmetry doesn't fix is usually taken from those bands, and is only rough.", "Coordinates of k are in the reciprocal axes of the conventional cell.", "The remaining notes are on the crystal's structure and ground state.", "r²SCAN+U can choose the wrong magnetic order, or give one to a crystal that really has none."], "structure": {"cell": {"a": 5.747, "b": 5.427, "c": 14.552, "beta": 111.45}, "sites": [["Ca", "2a", 0, 0.2285, 0], ["Ca", "2a", 0.1303, 0.2719, 0.2271], ["Ca", "2a", 0.6842, 0.2298, 0.7022], ["Fe", "2a", 0.0797, 0.2539, 0.609], ["Fe", "2a", 0.5653, 0.264, 0.1068], ["Ga", "2a", 0.3992, 0.183, 0.8637], ["Ga", "2a", 0.7172, 0.3112, 0.3668], ["O", "2a", 0.1237, 0.268, 0.753], ["O", "2a", 0.303, 0.0007, 0.6348], ["O", "2a", 0.3486, 0.4882, 0.1351], ["O", "2a", 0.36, 0.2814, 0.9761], ["O", "2a", 0.4378, 0.1503, 0.3625], ["O", "2a", 0.6816, 0.3442, 0.8581], ["O", "2a", 0.7592, 0.2319, 0.249], ["O", "2a", 0.7845, 0.0373, 0.0938], ["O", "2a", 0.8358, 0.4868, 0.5951], ["O", "2a", 0.9925, 0.2149, 0.4726]], "relaxed_in": "r²SCAN+U (U = 2.5 eV on Fe)", "starting_structure": "a calculated one from the Materials Project"}, "values": {"band_gap_eV": 1.51, "gap_type": "indirect", "valence_top_at": "near k = (0.41, 0.07, −0.37)", "conduction_bottom_at": "near k = (0, 0.33, 0)", "least_direct_gap_eV": 1.56, "least_direct_gap_at": "near k = (0, 0.33, 0)", "sizes_of_the_largest_moments_within_atomic_spheres_μB": {"Fe": 3.3, "O": 0.14}}, "ground_state": {"method": "r²SCAN+U", "program": "dft", "energy_above_hull_meV_per_atom": 95, "band_gap_eV": 0.62, "magnetic_order": "ferromagnetic"}, "notes_on_the_results": {"notes": ["Both edges belong to the majority spin.", "The remaining notes are on the crystal's structure and ground state.", "The gap depends on the magnetic order: on the k-points of the final runs in r²SCAN+U, an order with opposed spins at +1.6 meV per Fe has a gap about 0.5 eV wider than the given order's."]}, "run_times": {"this_property": ["HSE06 single point with band energies (34 atoms, 18 k-points, bands at 10 k-points, spin-polarised): 3.4 min on 16 vCPUs (Intel Xeon)."]}}